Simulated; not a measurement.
{"formula": "CoSbP", "space_group": "P2_1/c", "property": "electric field gradients and quadrupole couplings", "method": {"name": "r²SCAN", "program": "dft", "known_error": "In our tests on 74 crystals, 83 quadrupole couplings of various elements lay typically 10% from the measured ones, and within 25% four times in five, though small ones can be far off."}, "notes": ["The gradients are for atoms at rest. Vzz is the tensor's principal value of largest size. A coupling is the size of eQVzz/h, for the isotope's tabulated quadrupole moment Q (Stone, IAEA, INDC(NDS)-0833, 2021).", "Spin–orbit coupling is left out, which can move the gradients at and beside Sb. In our tests it moved some heavy elements' by next to nothing, and Bi's in Bi₂Se₃ by over half.", "The remaining notes are on the crystal's structure and ground state.", "r²SCAN puts the magnetic metals Cr, Fe and Co too low in energy beside many of their compounds, so one that has been made can seem unstable, most of all where that element is among its competing phases."], "caution": "The crystal's structure or ground state is in some doubt; see the notes after the results.", "structure": {"cell": {"a": 6.02, "b": 5.94, "c": 6.021, "beta": 114.91}, "sites": [["Co", "4e", 0.2014, 0.0183, 0.2026], ["Sb", "4e", 0.3442, 0.6271, 0.1401], ["P", "4e", 0.1443, 0.1419, 0.8342]], "relaxed_in": "r²SCAN", "starting_structure": "a calculated one from the Alexandria database"}, "values": {"sites": {"Co": {"Vzz_1e21_V_per_m2": -3.83, "asymmetry": 0.59, "isotope": "59Co", "quadrupole_coupling_size_MHz": 38.9, "highest_NQR_line_MHz": 8.03}, "Sb": {"Vzz_1e21_V_per_m2": -9.76, "asymmetry": 0.47, "Vzz_axis": "towards a neighbouring Co", "isotope": "121Sb", "quadrupole_coupling_size_MHz": 128, "highest_NQR_line_MHz": 37.0}, "P": {"Vzz_1e21_V_per_m2": -6.35, "asymmetry": 0.31}}}, "ground_state": {"method": "r²SCAN", "program": "dft", "energy_above_hull_meV_per_atom": 34, "magnetic_order": "none"}, "notes_on_the_results": {"notes": ["By Löwdin's projections, Sb's p orbital along the axis of Vzz holds 1.14 electrons, and the two across it 1.02 each on average. These counts move charge from anions to cations, so they compare only between sites with like neighbours, and to about 0.03 electron. In our tests an imbalance of under 0.2 electron followed the gradient poorly.", "The remaining notes are on the crystal's structure and ground state.", "In r²SCAN, a gap as narrow as this crystal's is often half the real one, or less."]}, "run_times": {"this_property": ["r²SCAN single point with electric field gradients (12 atoms, 192 k-points): 22 s on 4 vCPUs (AMD EPYC).", "r²SCAN single point (12 atoms, 192 k-points): 32 s on 4 vCPUs (AMD EPYC).", "Together these used 3.6 vCPU-minutes."]}}